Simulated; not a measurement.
{"formula": "AlN", "space_group": "P6_3mc", "property": "point defect", "of": {"defect": "Al on N's site", "site": ["N", "2a", 0, 0, 0.3105]}, "method": {"name": "HSE06 supercell at one k-point, with the atoms held where r²SCAN left them after a search in PBEsol, and corrected for its size", "program": "VASP 6.6.1, with our DFT code for the band gap and the permittivities, and pydefect 0.10.1 for the correction", "known_error": "This sort of defect wasn't checked systematically, but donors' levels deeper than 0.1 eV were 0.3 eV from measured ones on average, and anion vacancies' 0.5 eV."}, "notes": ["The remaining notes are on the crystal's structure and ground state.", "A crystal with this formula and space group has been made, but this one began from another, predicted structure, and needn't have the same arrangement of atoms.", "The gap in r²SCAN is typically 20 to 30% too narrow, by our tests."], "caution": "Some of these results are doubtful; see the notes after them.", "structure": {"cell": {"a": 3.097, "c": 10.034}, "sites": [["Al", "2a", 0, 0, 0], ["Al", "2b", "1/3", "2/3", 0.2489], ["N", "2a", 0, 0, 0.3105], ["N", "2b", "1/3", "2/3", 0.0605]], "relaxed_in": "r²SCAN", "starting_structure": "a calculated one from the Open Quantum Materials Database"}, "values": {"host_band_gap_eV": 5.31, "stable_charges": [4, 3, 2, 1, 0, -1, -2], "further_charges_may_be_stable": true, "transition_levels": [{"charges": "+4/+3", "above_valence_band_eV": 2.24, "below_conduction_band_eV": 3.07}, {"charges": "+3/+2", "above_valence_band_eV": 2.82, "below_conduction_band_eV": 2.48}, {"charges": "+2/+1", "above_valence_band_eV": 3.13, "below_conduction_band_eV": 2.17}, {"charges": "+1/0", "above_valence_band_eV": 3.6, "below_conduction_band_eV": 1.71}, {"charges": "0/-1", "above_valence_band_eV": 3.93, "below_conduction_band_eV": 1.38}, {"charges": "-1/-2", "above_valence_band_eV": 4.63, "below_conduction_band_eV": 0.67}]}, "ground_state": {"method": "r²SCAN", "program": "our DFT code", "energy_above_hull_meV_per_atom": 13, "magnetic_order": "none"}, "notes_on_the_results": {"notes": ["Charges from +4 to −2 were calculated, in a supercell of 96 atoms whose images lie 10.0 Å apart. There, at one mean-value k-point, away from Γ, VASP relaxed 24 defect structures with PBEsol, and then, with r²SCAN, the best at each charge that the defect held. A relaxation stops, often at its first step in the second functional, once it is predicted to gain under 4 meV more in the first or 8 meV in the second, and that gain is counted. One that runs out of steps may have up to 50 meV left. The size correction (after Kumagai and Oba) uses a static permittivity of 7.9 to 8.5 by axis. Of two sites it is on the one that is lowest at a charge of −2, by 0.14 eV in PBEsol. Its other charges were started only there, and on another site its levels may differ.", "VASP then ran HSE06 on seven of the defect's structures and on the perfect cell, with the atoms held. Those are the states that were stable in r²SCAN or might become so, and the hybrid hasn't tested any other charge. The valence-band top is the perfect cell's highest level, moved by r²SCAN's step from its k-point to the true top, and the gap of 5.3 eV is HSE06's by our DFT code.", "As the Fermi level rises through the gap, the defect's charge goes from +4 to +3, then +2, then +1, then 0, then −1, then −2. (+4/+3) lies 2.24 eV above the valence-band top and 3.07 eV below the conduction-band bottom. (+3/+2) lies 2.82 eV above the valence-band top and 2.48 eV below the conduction-band bottom. (+2/+1) lies 3.13 eV above the valence-band top and 2.17 eV below the conduction-band bottom. (+1/0) lies 3.60 eV above the valence-band top and 1.71 eV below the conduction-band bottom. (0/−1) lies 3.93 eV above the valence-band top and 1.38 eV below the conduction-band bottom. (−1/−2) lies 4.63 eV above the valence-band top and 0.67 eV below the conduction-band bottom.", "Counting from the valence-band top, the study from r²SCAN's energies, in the same gap, has (+4/+3) at 2.21 eV; (+3/+2) at 2.84 eV; (+2/+1) at 3.34 eV; (+1/0) at 3.80 eV; (0/−1) at 3.97 eV; (−1/−2) at 4.81 eV.", "At a charge of −2, it has 4 Al at 2.21 Å, where N had 4 Al at 1.89 Å. At a charge of −1, with one unpaired electron and 44% of the atoms' spin on two Al, it has 4 Al at 2.23 to 2.27 Å, where N had 4 Al at 1.89 Å. At a charge of 0, it has 1 N at 2.18 Å and 4 Al at 2.26 to 2.44 Å, where N had 4 Al at 1.89 Å, and lies 0.7 Å off the site, and one Al atom has moved 0.8 Å away from the defect's site. At a charge of +1, with one unpaired electron, it has 1 N at 2.09 Å and 3 Al at 2.30 to 2.34 Å, where N had 4 Al at 1.89 Å (of which 1 Al is now 2.57 Å away), and lies 0.8 Å off the site, and one Al atom has moved 0.9 Å away from the defect's site. At a charge of +2, with two unpaired electrons and 55% of the atoms' spin on four Al and one N, it has 3 N at 1.98 to 2.04 Å and 3 Al at 2.33 to 2.37 Å, where N had 4 Al at 1.89 Å (of which 1 Al is now 3.15 Å away), and lies 1.4 Å off the site.", "No charge more positive than +4 was calculated, though it may reach one, so a level may be missing. Each charge's spin was chosen at a k-point that splits degenerate levels, and in PBEsol unless another came close there, so a higher one may be the true one. Only the nearest neighbours are listed, so longer bonds may be left out.", "HSE06 often makes so wide a gap too narrow, by a few tenths of an eV or, in the widest, by over 2 eV, so levels may lie further from one edge or both than is given, and one just inside the true gap may be missed.", "The remaining notes are on the crystal's structure and ground state.", "The crystal lies 13 meV per atom above another structure of this formula, a measured one (COD 9008860) in space group P6_3mc too but with its atoms arranged differently."]}, "run_times": {"this_property": ["Our DFT code, r²SCAN single point (8 atoms, 192 k-points): 7 s on 4 vCPUs (AMD EPYC).", "Our DFT code, HSE06 single point (8 atoms, 72 k-points): 8 s on 16 vCPUs (AMD EPYC).", "Our DFT code, r²SCAN single point with band energies (8 atoms, 300 k-points, bands at 4 k-points): 7 s on 4 vCPUs (AMD EPYC).", "Our DFT code, r²SCAN DFPT Γ-point phonons, permittivity and Born charges with their ground state (8 atoms, 192 k-points, further k-points of its own for the field's response): 11 s on 16 vCPUs (AMD EPYC).", "pydefect, finite-size charge corrections, 34 runs: 2 to 3 s each on 4 vCPUs (AMD EPYC), summing to 87 s.", "Its runs, timed or not, include those on the perfect crystal, and the semilocal search for the defect's structures."]}}